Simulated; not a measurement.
{"formula": "Zn4V2O9", "space_group": "P2_1", "property": "Pockels effect", "method": {"name": "r²SCAN perturbation theory for χ⁽²⁾, the Raman tensors, the Born charges and the vibrations at Γ, in a clamped cell at 0 K and at low optical frequency", "program": "The DFT code, with our own scripts for combining those by Veithen, Gonze and Ghosez's formula", "known_error": "In our tests on ten bulk crystals with gaps over 1.5 eV in r²SCAN, a main entry was typically 16% from the measured one and 0.6 to 1.3 times it, but three or four times off against films of AlN and GaN, and other entries were rougher."}, "notes": ["r is in Voigt's notation, with x along a, y along b and z normal to both. Symmetry gives the entries that aren't listed, and all change sign in the inverted crystal.", "Each largest value is over all polarisations of the light and directions of the field. The field's sense, which isn't given, is the one that makes r positive, and its parts' signs follow that.", "A field E changes the refractive index n by −n³rE/2.", "The electrons' and the ions' parts are given for the six largest entries only.", "r²SCAN can make the gap of an oxide of Zn far too narrow and the electrons' response too large, as in our tests it made ZnO's d₃₃ three times what Zu et al. (arXiv:2304.14532) measured.", "The remaining notes are on the crystal's structure and ground state.", "In our tests on thirteen oxides of pentavalent V, the gap in r²SCAN was from 13% narrower than the measured one to 30% wider, and more often wider."], "structure": {"cell": {"a": 9.668, "b": 8.135, "c": 10.326, "beta": 117.27}, "sites": [["Zn", "2a", 0.0635, 0, 0.2366], ["Zn", "2a", 0.0664, 0.3882, 0.2273], ["Zn", "2a", 0.1936, 0.7517, 0.0823], ["Zn", "2a", 0.2518, 0.0068, 0.7402], ["Zn", "2a", 0.2607, 0.3816, 0.7376], ["Zn", "2a", 0.285, 0.7031, 0.3885], ["Zn", "2a", 0.3976, 0.4536, 0.2069], ["Zn", "2a", 0.4403, 0.0301, 0.2824], ["V", "2a", 0.0425, 0.7037, 0.5565], ["V", "2a", 0.144, 0.1748, 0.0035], ["V", "2a", 0.3598, 0.1894, 0.5202], ["V", "2a", 0.4678, 0.6776, 0.9696], ["O", "2a", 0.0115, 0.1824, 0.0794], ["O", "2a", 0.0581, 0.878, 0.6616], ["O", "2a", 0.0796, 0.5307, 0.6683], ["O", "2a", 0.0716, 0.3144, 0.8707], ["O", "2a", 0.131, 0.1964, 0.6013], ["O", "2a", 0.1377, 0.9768, 0.9455], ["O", "2a", 0.1848, 0.718, 0.5096], ["O", "2a", 0.1863, 0.1892, 0.3658], ["O", "2a", 0.2214, 0.5411, 0.2342], ["O", "2a", 0.2591, 0.8911, 0.2555], ["O", "2a", 0.3205, 0.2277, 0.1486], ["O", "2a", 0.3456, 0.195, 0.8852], ["O", "2a", 0.3461, 0.6294, 0.0454], ["O", "2a", 0.3825, 0.3713, 0.6076], ["O", "2a", 0.3972, 0.0253, 0.6404], ["O", "2a", 0.4154, 0.8555, 0.878], ["O", "2a", 0.4482, 0.5263, 0.8454], ["O", "2a", 0.4987, 0.1765, 0.4597]], "relaxed_in": "r²SCAN", "starting_structure": "a measured one from the Crystallography Open Database"}, "values": {"largest_r_pm_per_V": 2.06, "largest_n3r_pm_per_V": 17.8, "largest_n3r_over_the_permittivity_along_the_field_pm_per_V": 1.3, "of_the_largest_r": {"light_polarised": "at θ = 70° from z and φ = 134° from x", "field": "at θ = 65° from z and φ = 147° from x", "electrons_part_pm_per_V": 0.29, "ions_part_pm_per_V": 1.77, "clamped_permittivity_along_the_field": 13.8, "vibrations_that_give_most": [{"frequency_cm-1": 61, "part_pm_per_V": 0.45, "kinetic_energy": "74% on Zn and 22% on O"}]}, "of_the_largest_n3r_over_the_permittivity": {"light_polarised": "at θ = 69° from z and φ = 133° from x", "field": "at θ = 76° from z and φ = 150° from x", "refractive_index": 2.051, "r_pm_per_V": 2.02, "electrons_part_pm_per_V": 0.27, "ions_part_pm_per_V": 1.75, "clamped_permittivity_along_the_field": 13.4, "vibrations_that_give_most": [{"frequency_cm-1": 61, "part_pm_per_V": 0.46, "kinetic_energy": "74% on Zn and 22% on O"}]}, "r_pm_per_V": {"r61": 1.42, "r63": -0.86, "r22": 0.76, "r52": -0.75, "r12": 0.71, "r41": -0.65, "r32": 0.36, "r43": 0.26}, "electrons_parts_pm_per_V": {"r61": 0.07, "r63": -0.27, "r22": -0.03, "r52": -0.26, "r12": 0.07, "r41": -0.26}, "ions_parts_pm_per_V": {"r61": 1.35, "r63": -0.59, "r22": 0.79, "r52": -0.48, "r12": 0.64, "r41": -0.39}, "refractive_indices_for_light_polarised": {"at θ = 71° from z and φ = 180° from x": 2.046, "along b": 2.056, "at θ = 19° from z and φ = 0° from x": 2.094}}, "ground_state": {"method": "r²SCAN", "program": "dft", "energy_above_hull_meV_per_atom": 8, "magnetic_order": "none"}, "notes_on_the_results": {"notes": ["The electrons' response keeps r²SCAN's own gap, which is about 2.7 eV on its k-mesh, though a mesh can miss the band edges. The cell is clamped, as above its acoustic resonances, so the part that a piezoelectric strain adds is left out.", "The product n³r is largest for about the same light and field as r."]}, "run_times": {"this_property": ["r²SCAN DFPT Raman tensors and χ⁽²⁾ with their ground state (60 atoms, 3×3×3 k-mesh, further k-points of its own for the field's response): 16 s on one H100 GPU.", "r²SCAN DFPT Γ-point phonons, permittivity and Born charges with their ground state (60 atoms, 24 k-points, further k-points of its own for the field's response): 14 min on 16 vCPUs (AMD EPYC).", "Together these used 3.6 vCPU-hours and 16 s of an H100."]}}